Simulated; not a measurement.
{"formula": "LiPuNS", "space_group": "R-3m", "property": "orbital make-up of the electronic states", "method": {"name": "r²SCAN, with Löwdin's projections of the states", "program": "our DFT code", "known_error": "In our tests on 61 crystals, our DFT code and VASP agreed within 0.05 eV on a centre and 1 point on a share nine times in ten, but another choice of orbitals often changes a share by 10 to 60% of itself, and typically moves a centre by 0.1 eV, or by 0.3 for an early metal's d and 0.7 for a metal's p."}, "notes": ["Our DFT code projects the states on free atoms' orbitals, made orthogonal by Löwdin's method, and our own script averages over energy, so counts and shares are approximate.", "A shell's centre is the mean energy of the middle 80% of its filled states, over all its element's atoms, and its marks are the means around their 10% and 90% points. Its count includes its share of the bonds, so a formally empty shell has one too.", "What a shell has below the lowest energy that is counted, as in the 2s bands of N, O and F, is left out, so its count can be short.", "Energies are from the valence-band top, and states are counted down to −12 eV. A shell may have gaps between its marks, so its centre is a mean and needn't be a level. Weight in a distant band can pull a mark far out, and the centre too.", "In reality the 5f states of Pu are much changed by spin–orbit coupling and by correlation, which are left out, so their figures are only a rough guide.", "The shares of the highest filled and the lowest empty state are means over any states that are degenerate with them. Those within 0.3 eV can differ, since a flatter band nearby can outweigh that state.", "The rest of the states lies in shells that aren't named, such as most elements' outer s, or in no orbital, as between the atoms. Most metals' empty p shells aren't projected on, so their neighbours' counts and shares take in part of that weight.", "The d shell of Pu is wide enough to take in part of the neighbours' states, so its weight in the filled states can be too high.", "The remaining notes are on the crystal's structure and ground state.", "A partly filled 5f shell has several states in r²SCAN, and a calculation can end in one that is up to 0.1 eV per atom above the lowest, with another gap and another ranking of the magnetic orders.", "r²SCAN puts the filled 5f levels of plutonium too high and the empty ones too low, so the real gap may be much wider than r²SCAN's. Spin–orbit coupling, which is left out, splits the 5f bands of plutonium, and may change the band gap markedly.", "r²SCAN can choose the wrong magnetic order, or give one to a crystal that really has none."], "caution": "The crystal's structure or ground state is in some doubt; see the notes after the results.", "structure": {"cell": {"a": 3.877, "c": 29.866}, "sites": [["Li", "6c", 0, 0, 0.1952], ["Pu", "6c", 0, 0, 0.38], ["N", "6c", 0, 0, 0.305], ["S", "6c", 0, 0, 0.1115]], "relaxed_in": "r²SCAN", "starting_structure": "a calculated one from the Alexandria database"}, "values": {"filled_shells": {"Pu 6d": {"electrons_per_atom": 1.7, "centre_eV": -3.19, "lower_mark_eV": -4.4, "upper_mark_eV": -1.6}, "Pu 5f": {"electrons_per_atom": 4.9, "centre_eV": -1.35, "lower_mark_eV": -2.8, "upper_mark_eV": -0.4}, "N 2p": {"electrons_per_atom": 3.7, "centre_eV": -2.72, "lower_mark_eV": -4.0, "upper_mark_eV": -1.1}, "S 3p": {"electrons_per_atom": 4.9, "centre_eV": -2.71, "lower_mark_eV": -4.0, "upper_mark_eV": -1.4}}, "shares_within_0.3_eV_of_the_valence_band_top_percent": {"Pu 5f": 66, "N 2p": 16, "S 3p": 11, "Pu 6d": 4, "the rest": 3}, "shares_within_0.3_eV_of_the_conduction_band_bottom_percent": {"Pu 5f": 90, "Pu 6d": 3, "S 3p": 3, "N 2p": 3, "the rest": 1}, "shares_of_the_highest_filled_state_percent": {"Pu 5f": 52, "S 3p": 30, "N 2p": 13, "Pu 6d": 2, "the rest": 3}, "shares_of_the_lowest_empty_state_percent": {"Pu 5f": 94, "Pu 6d": 3, "N 2p": 2, "S 3p": 1, "the rest": 1}, "other_spins_edge_below_the_valence_band_top_eV": 0.85, "other_spins_edge_above_the_conduction_band_bottom_eV": 0.98, "top_and_bottom_have_opposite_spins": false}, "ground_state": {"method": "r²SCAN", "program": "our DFT code", "energy_above_hull_meV_per_atom": null, "magnetic_order": "ferromagnetic"}, "notes_on_the_results": {"notes": ["The remaining notes are on the crystal's structure and ground state.", "The ground state's moments on plutonium are the spins alone, without the orbital moments that spin–orbit coupling brings. The real moments on plutonium, and their order, may be quite different, or they may vanish.", "An order of the f orbitals strains the crystal by up to 0.5% and shifts atoms by up to 0.04 Å, which is averaged out in the structure that is given.", "The f electrons can settle in several states here, and a plain start needn't reach the lowest. So after a first relaxation and search of the magnetic orders, our DFT code searched for it, on coarse settings and with no symmetry imposed. The r²SCAN structure and order were then found again, starting from that search's orbitals, which may have less symmetry than the structure that is given. A lower state may still exist, as in a larger cell. The crystal isn't compared with competing phases, since their orbitals weren't searched in that way. The ground state wasn't run with spin–orbit coupling, since such a run can't be started from chosen orbitals here."]}, "run_times": {"this_property": ["Our DFT code, r²SCAN single point with density of states (8 atoms, 243 k-points, 1,734-point k-mesh for the density of states, spin-polarised): 15 min on 4 vCPUs (Intel Xeon)."]}}